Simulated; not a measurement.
{"formula": "AsS", "space_group": "Pbcn", "property": "point defect", "of": {"defect": "O on S's site", "site": ["S", "8d", 0.1124, 0.3903, 0.5431]}, "method": {"name": "HSE06 supercell at one k-point, with the atoms held where r²SCAN+rVV10 left them after a search in PBEsol, and corrected for its size", "program": "VASP 6.6.1, with our DFT code for the band gap and the permittivities, and pydefect 0.10.1 for the correction"}, "notes": ["Charges from +2 to −2 were calculated, in a supercell of 128 atoms whose images lie 12.8 Å apart. There, at one mean-value k-point, away from Γ, VASP relaxed 18 defect structures with PBEsol, and then, with r²SCAN+rVV10, the best at each charge that the defect held. A relaxation stops, often at its first step in the second functional, once it is predicted to gain under 4 meV more in the first or 8 meV in the second, and that gain is counted. One that runs out of steps may have up to 50 meV left. The size correction (after Kumagai and Oba) uses a static permittivity of 8.9 to 16.7 by axis. Of three sites it is on the one that is lowest at a charge of 0, by 0.05 and 0.24 eV in PBEsol. Its other charges were started only there, and on another site its levels may differ. Of the four sites that S has, only three were calculated.", "An electron that might trap itself beside it wasn't sought. Only the nearest neighbours are listed, so longer bonds may be left out."], "caution": "The crystal's structure or ground state is in some doubt; see the notes after the results.", "structure": {"cell": {"a": 7.481, "b": 10.343, "c": 18.463}, "sites": [["As", "8d", 0.1215, 0.1419, 0.202], ["As", "8d", 0.1283, 0.3723, 0.7936], ["As", "8d", 0.13, 0.0904, 0.9069], ["As", "8d", 0.1363, 0.393, 0.0338], ["S", "8d", 0.1124, 0.3903, 0.5431], ["S", "8d", 0.1161, 0.0672, 0.666], ["S", "8d", 0.1339, 0.1153, 0.4487], ["S", "8d", 0.1354, 0.4175, 0.3257]], "relaxed_in": "r²SCAN+rVV10", "starting_structure": "a calculated one from the Open Quantum Materials Database"}, "values": {"host_band_gap_eV": 1.21, "stable_charges": [0], "transition_levels": []}, "ground_state": {"method": "r²SCAN+rVV10", "program": "our DFT code", "energy_above_hull_meV_per_atom": 24, "magnetic_order": "none"}, "notes_on_the_results": {"notes": ["VASP then ran HSE06 on two of the defect's structures and on the perfect cell, with the atoms held. Those are the states that were stable in r²SCAN or might become so, and the hybrid hasn't tested any other charge. The valence-band top is the perfect cell's highest level, moved by r²SCAN's step from its k-point to the true top, and the gap of 1.2 eV is HSE06's by our DFT code.", "The defect is neutral at every Fermi level, with no level found in the gap. No positive state was found to be stable in the gap. No negative state was found to be stable in the gap (though the crossing (0/−2) lies only 0.38 eV inside the conduction band).", "Counting from the valence-band top, the study from r²SCAN+rVV10's energies, in the same gap, has no level in the gap.", "At a charge of 0, it has 2 As at 1.81 to 1.87 Å, where S had 2 As at 2.25 to 2.34 Å, and lies 0.6 Å off the site.", "The remaining notes are on the crystal's structure and ground state.", "The crystal lies 24 meV per atom above another structure of this formula, a measured one (COD 4102905) in space group P2_1/c, made of separate As₄S₄ molecules.", "At its size, the gap in r²SCAN+rVV10 is typically 20 to 40% too narrow, by our tests, and can be under half the real one."], "on_the_method": {"known_error": "This sort of defect wasn't checked systematically, but donors' levels deeper than 0.1 eV were 0.3 eV from measured ones on average, and anion vacancies' 0.5 eV."}}, "run_times": {"this_property": ["Our DFT code, r²SCAN single point, 2 runs (64 atoms): 16 s (8 k-points) and 33 s (30 k-points) on 16 vCPUs (AMD EPYC).", "Our DFT code, r²SCAN single point with band energies, 5 runs (64 atoms): from 25 s (24 k-points, bands at 4 k-points) to 57 s (24 k-points, bands at 36 k-points) on 16 vCPUs (AMD EPYC), summing to 2.8 min.", "Our DFT code, HSE06 single point with band energies (64 atoms, 4 k-points, bands at 1 k-point): 9.2 min on 32 vCPUs (AMD EPYC).", "Our DFT code, r²SCAN DFPT Γ-point phonons, permittivity and Born charges with their ground state (64 atoms, 30 k-points, further k-points of its own for the field's response): 17 min on 16 vCPUs (AMD EPYC).", "pydefect, finite-size charge corrections, 15 runs: 2 to 5 s each on 4 vCPUs (AMD EPYC), summing to 48 s.", "Its runs, timed or not, include those on the perfect crystal, and the semilocal search for the defect's structures."]}}